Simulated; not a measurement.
{"formula": "RbB5O6(OH)4·2H2O", "space_group": "Aea2", "property": "Bader charges", "method": {"name": "r²SCAN+rVV10, with Bader's analysis of the density", "program": "our DFT code", "known_error": "In our tests on over 100 crystals, our DFT code's and VASP's mean charges of an element differed by 0.01 e in the median, and by about 0.3 e at most, in perchlorates, where our DFT code's match a calculation with all the electrons."}, "notes": ["Sites are numbered by element in the order of the structure's list, and are given only where an element's atoms differ by 0.05 e or more.", "A Bader charge is not an oxidation state: in a salt it's usually smaller, and in an alloy it also counts how the atoms share the space.", "Our own script averages the atoms' charges, and gives any maximum of the density on a bond between two like atoms of a non-metal or metalloid to those atoms.", "The remaining notes are on the crystal's structure and ground state.", "The gap in r²SCAN+rVV10 is typically 20 to 30% too narrow, by our tests."], "structure": {"cell": {"a": 11.217, "b": 10.896, "c": 9.091}, "sites": [["Rb", "4a", 0, 0, -0.0015], ["H", "8b", -0.0052, 0.2405, 0.2633], ["H", "8b", 0.016, 0.1454, 0.6573], ["H", "8b", 0.1689, 0.3282, 0.2289], ["H", "8b", 0.2566, 0.1843, 0.1458], ["B", "4a", 0, 0, 0.4051], ["B", "8b", 0.1866, 0.4048, 0.8112], ["B", "8b", 0.2014, 0.0543, 0.5013], ["O", "8b", 0.0233, 0.3241, 0.2464], ["O", "8b", 0.0657, 0.4134, 0.8104], ["O", "8b", 0.0813, 0.0707, 0.5002], ["O", "8b", 0.223, 0.1139, 0.0933], ["O", "8b", 0.2425, 0.3262, 0.7174], ["O", "8b", 0.2445, 0.4727, 0.4062]], "relaxed_in": "r²SCAN+rVV10", "starting_structure": "a measured one from the Crystallography Open Database"}, "values": {"mean_charges_e": {"Rb": 0.91, "H": 0.64, "B": 2.43, "O": -1.52}, "charges_of_unlike_sites_e": {"O1": -1.26, "O2": -1.62, "O3": -1.62, "O4": -1.48, "O5": -1.47, "O6": -1.64}, "mean_basin_volumes_Å3": {"Rb": 26.5, "H": 1.8, "B": 1.5, "O": 18.2}}, "ground_state": {"method": "r²SCAN+rVV10", "program": "our DFT code", "energy_above_hull_meV_per_atom": 6, "magnetic_order": "none"}, "notes_on_the_results": {"notes": ["The basins leave out 4% of the cell, where the density is under 0.001 electrons per bohr³."]}, "run_times": {"this_property": ["Our DFT code, r²SCAN+rVV10 single point with Bader charges (52 atoms, 72 k-points): 63 s on 16 vCPUs (AMD EPYC)."]}}